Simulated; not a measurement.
{"formula": "BaAg2PdF6", "space_group": "C2/m", "property": "point defect", "of": {"defect": "La on Ba's site"}, "method": {"name": "HSE06 supercell at one k-point, with the atoms held where r²SCAN left them after a search in PBEsol, and corrected for its size", "program": "VASP 6.6.1, with our DFT code for the band gap and the permittivities, and pydefect 0.10.1 for the correction"}, "notes": ["Charges from +1 to −1 were calculated, in a supercell of 60 atoms whose images lie 9.9 Å apart. There, at one mean-value k-point, away from Γ, VASP relaxed nine defect structures with PBEsol, and then, with r²SCAN, the best at each charge that the defect held. A relaxation stops, often at its first step in the second functional, once it is predicted to gain under 4 meV more in the first or 8 meV in the second, and that gain is counted. One that runs out of steps may have up to 50 meV left. The size correction (after Kumagai and Oba) uses a static permittivity of 6.7 to 9.4 by axis.", "The remaining notes are on the crystal's structure and ground state.", "r²SCAN puts Cu's and Ag's filled d levels too high, so such a compound's gap is typically 1 to 2 eV too narrow, and can close."], "caution": "Some of these results are doubtful; see the notes after them.", "structure": {"cell": {"a": 9.145, "b": 5.772, "c": 6.689, "beta": 114.13}, "sites": [["Ag", "4i", 0.213, 0, 0.6998], ["Ba", "2a", 0, 0, 0], ["Pd", "2d", 0, 0.5, 0.5], ["F", "4e", 0.25, 0.25, 0], ["F", "8j", 0.0815, 0.2552, 0.3659]], "relaxed_in": "r²SCAN", "starting_structure": "a calculated one from the Alexandria database"}, "values": {"stable_charges": null, "transition_levels": null}, "ground_state": {"method": "r²SCAN", "program": "our DFT code", "energy_above_hull_meV_per_atom": 66, "magnetic_order": "none"}, "notes_on_the_results": {"notes": ["VASP then ran HSE06 on two of the defect's structures and on the perfect cell, with the atoms held. Those are the states that were stable in r²SCAN or might become so, with any other spin that lay lowest in PBEsol but that neither of the two could hold, and the hybrid hasn't tested any other charge. The valence-band top is the perfect cell's highest level, moved by r²SCAN's step from its k-point to the true top, and the gap of 3.3 eV is HSE06's by our DFT code.", "Its levels in HSE06 aren't settled, since not every run finished soundly.", "Counting from the valence-band top, the study from r²SCAN's energies, in the same gap, has (+1/0) not settled.", "These further numbers aren't settled. HSE06 has only a state at a charge of +1, and so no level."], "on_the_method": {"known_error": "Twenty donors' levels were 0.13 eV from measured ones on average, but the eight deeper than 0.1 eV were 0.3 off and the worst 1.2."}}, "run_times": {"this_property": ["Our DFT code, r²SCAN single point (10 atoms, 60 k-points): 12 s on 4 vCPUs (Intel Xeon).", "Our DFT code, HSE06 single point with band energies (10 atoms, 60 k-points, bands at 3 k-points): 2.1 min on 16 vCPUs (Intel Xeon).", "Our DFT code, r²SCAN single point with band energies (10 atoms, 144 k-points, bands at 4 k-points): 13 s on 4 vCPUs (Intel Xeon).", "Our DFT code, r²SCAN DFPT Γ-point phonons, permittivity and Born charges with their ground state (10 atoms, 96 k-points, further k-points of its own for the field's response): 77 s on 16 vCPUs (Intel Xeon).", "pydefect, finite-size charge corrections, 16 runs: 1 to 3 s each on 4 vCPUs (AMD EPYC), summing to 34 s.", "Its runs, timed or not, include those on the perfect crystal, and the semilocal search for the defect's structures."]}}